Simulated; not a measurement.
{"formula": "KAgSc2Br8", "space_group": "P2/m", "property": "spin–orbit splittings at the band edges", "method": {"name": "r²SCAN with spin–orbit coupling", "program": "dft", "known_error": "In our tests on 11 semiconductors with no atom heavier than tellurium, r²SCAN's split-off energies were typically 5% under the measured ones (in Carrier and Wei, arXiv:cond-mat/0403409), while its gaps are usually too narrow, and its spin splittings have had only one test against measurement (Sakano et al., arXiv:1205.3005)."}, "notes": ["The bands, and so the gap, were made self-consistent with spin–orbit coupling, with no atom moved.", "The crystal has an inversion, which with time reversal keeps every level twofold, so no band's spins are split.", "Coordinates of k are in the reciprocal axes of the conventional cell.", "The remaining notes are on the crystal's structure and ground state.", "r²SCAN+rVV10 puts Cu's and Ag's filled d levels too high, so such a compound's gap is typically 1 to 2 eV too narrow, and can close."], "values": {"r²SCAN_gap_without_the_coupling_eV": 2.17, "r²SCAN_gap_with_the_coupling_eV": 2.15, "valence_top_at": "zone-boundary point k = (0, 0.5, 0)", "conduction_bottom_at": "Γ", "valence_spin_splitting_meV": 0, "valence_spin_splitting_coefficient_α_eV_Å": 0, "conduction_spin_splitting_meV": 0, "conduction_spin_splitting_coefficient_α_eV_Å": 0}, "structure": {"cell": {"a": 6.514, "b": 8.021, "c": 6.894, "beta": 93.26}, "sites": [["K", "1a", 0, 0, 0], ["Ag", "1b", 0, 0.5, 0], ["Sc", "2l", 0.5, 0.2572, 0.5], ["Br", "2m", 0.2737, 0, 0.6276], ["Br", "2n", 0.2614, 0.5, 0.6389], ["Br", "4o", 0.2802, 0.2705, 0.1753]], "relaxed_in": "r²SCAN+rVV10", "starting_structure": "a calculated one from the Alexandria database"}, "ground_state": {"method": "r²SCAN+rVV10", "program": "dft", "energy_above_hull_meV_per_atom": 73, "magnetic_order": "none"}, "notes_on_the_results": {"notes": ["Without the coupling, neither edge is a threefold level that lies clear of the other bands, so no split-off energy is given."]}, "run_times": {"this_property": ["r²SCAN single point, 2 runs (12 atoms): 10 s (36 k-points) and 22 s (108 k-points) on 4 vCPUs (Intel Xeon).", "r²SCAN single point with band energies, 2 runs (12 atoms, 36 k-points): 13 s (bands at 43 k-points) and 16 s (bands at 75 k-points) on 16 vCPUs (Intel Xeon).", "r²SCAN+SOC single point with band energies (12 atoms, 36 k-points, with a search for the band edges over many further k-points): 23 s on 16 vCPUs (Intel Xeon).", "Together these used 16 vCPU-minutes."]}}